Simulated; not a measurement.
{"formula": "NiV2O6", "space_group": "C2/m", "property": "band gap and magnetic moments under pressure", "method": {"name": "r²SCAN+U (U = 2.4 eV on Ni and 1 eV on V), from cells of slightly less and more volume with the shape and atoms relaxed, at 0 K", "program": "dft", "known_error": "In our tests of r²SCAN on nine mostly stiff crystals without moments, the gap's dE/d ln V was on average 1.0 eV from the measured one and its dE/dP 7 meV per GPa, though a soft crystal's error per GPa can be many times that, and those tests say nothing of a magnet's slopes."}, "notes": ["The remaining notes are on the crystal's structure and ground state.", "In our tests on oxides of divalent Mn or Ni, the gap in r²SCAN with a U was mostly too narrow, by up to 1.8 eV.", "r²SCAN+U can choose the wrong magnetic order, or give one to a crystal that really has none."], "caution": "Some of these results are doubtful; see the notes after them.", "structure": {"cell": {"a": 9.295, "b": 3.416, "c": 6.719, "beta": 111.31}, "sites": [["Ni", "2a", 0, 0, 0], ["V", "4i", 0.1959, 0, 0.663], ["O", "4i", 0.0415, 0, 0.7319], ["O", "4i", 0.31, 0, 0.437], ["O", "4i", 0.351, 0, 0.8896]], "relaxed_in": "r²SCAN+U (U = 2.4 eV on Ni and 1 eV on V)", "starting_structure": "a calculated one from the Open Quantum Materials Database"}, "values": {"gap_slope_with_pressure_meV_per_GPa": null, "gap_slope_with_log_volume_eV": null, "least_direct_gap_slope_with_log_volume_eV": 1.92, "log_moment_slope_with_log_volume": 0.03, "hydrostatic_bulk_modulus_GPa": 35.2}, "ground_state": {"method": "r²SCAN+U", "program": "dft", "energy_above_hull_meV_per_atom": 11, "band_gap_eV": 2.63, "magnetic_order": "antiferromagnetic", "kind_of_order_is_decided_in_this_method": false}, "notes_on_the_results": {"notes": ["With 2% less and more volume (steps of 0.02 in ln V), and the shape and atoms relaxed, in the same magnetic order, the pressure changes by +0.80 and −0.61 GPa, which is a bulk modulus of 35.2 GPa. Each 1% of volume changes a by 0.28%, b by −0.18% and c by 0.58%, and the angles too.", "The r²SCAN+U gap changes by −36 meV when squeezed and by +15 meV when stretched. Those make no single slope, as the bottom of the conduction bands moves to another k-point when squeezed. The squeezed side alone gives a dE/d ln V of 1.82 eV and the stretched side 0.77, and neither counts as a result.", "The least direct gap changes by −41 meV when squeezed and by +36 meV when stretched, so its dE/d ln V is 1.92 eV and its dE/dP is −54.4 meV per GPa.", "The integral of the spin density's size, which is 0.23 μB per atom, changes by −0.07% when squeezed and by +0.05% when stretched, so d ln m/d ln V is 0.03.", "Its elastic constants give a hydrostatic bulk modulus of 32.6 GPa instead, so the modulus and any slopes are rough.", "The remaining notes are on the crystal's structure and ground state.", "Another structure of this formula, a measured one (COD 2002496) in space group P-1, lies 11 meV per atom below the crystal.", "The magnetic order is undecided, since the lowest states are too close to rank with confidence.", "The gap depends on the order: in r²SCAN+U and on the same k-points, another state, with a net moment of 2.0 μB per formula unit, has a gap that is 0.14 eV narrower."]}, "run_times": {"this_property": ["r²SCAN+U relaxation in a fixed cell, 7 runs (18 atoms, 225 k-points, spin-polarised): from 10 s (2 steps) to 19 s (6 steps) on 16 vCPUs (AMD EPYC), summing to 1.8 min.", "r²SCAN+U single point with band energies, 3 runs (18 atoms, 225 k-points, spin-polarised): from 7 s to 29 s (both of those: bands at 44 k-points) on 16 vCPUs, summing to 54 s.", "Together these used 43 vCPU-minutes."]}}